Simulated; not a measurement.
{"formula": "Ag2SnSeS2", "space_group": "Cmc2_1", "property": "point defect", "of": {"defect": "N on S's site"}, "method": {"name": "HSE06 supercell at one k-point, with the atoms held where r²SCAN+rVV10 left them after a search in PBEsol, and corrected for its size", "program": "VASP 6.6.1, with our DFT code for the band gap and the permittivities, and pydefect 0.10.1 for the correction"}, "notes": ["VASP then ran HSE06 on four of the defect's structures and on the perfect cell, with the atoms held. Those are the states that were stable in r²SCAN or might become so, and the hybrid hasn't tested any other charge. The valence-band top is the perfect cell's highest level, moved by r²SCAN's step from its k-point to the true top, and the gap of 1.0 eV is HSE06's by our DFT code. These values leave out spin–orbit coupling, which hardly changes the ground state's gap.", "Each charge's spin was chosen at a k-point that splits degenerate levels, and in PBEsol unless another came close there, so a higher one may be the true one. Only the nearest neighbours are listed, so longer bonds may be left out.", "The remaining notes are on the crystal's structure and ground state.", "r²SCAN+rVV10 puts Cu's and Ag's filled d levels too high, so such a compound's gap is typically 0.6 to 1.1 eV too narrow, and can close."], "caution": "Some of these results are doubtful; see the notes after them.", "structure": {"cell": {"a": 12.276, "b": 7.176, "c": 6.844}, "sites": [["Ag", "8b", 0.174, 0.1447, 0], ["Sn", "4a", 0, 0.3287, 0.4623], ["Se", "4a", 0, 0.3275, 0.8449], ["S", "8b", 0.164, 0.1797, 0.3644]], "relaxed_in": "r²SCAN+rVV10", "starting_structure": "a calculated one from the Alexandria database"}, "values": {"host_band_gap_eV": 1.04, "stable_charges": [1, 0, -1], "transition_levels": [{"charges": "+1/0", "above_valence_band_eV": 0.32, "below_conduction_band_eV": 0.73}, {"charges": "0/-1", "above_valence_band_eV": 0.63, "below_conduction_band_eV": 0.42}]}, "ground_state": {"method": "r²SCAN+rVV10", "program": "our DFT code", "energy_above_hull_meV_per_atom": 40, "magnetic_order": "none"}, "repeats": [{"of": "the study of a defect in HSE06", "report": ["Our DFT code repeated one HSE06 run for each charge that counts, on the structure that was picked from VASP's runs, with its own PAW files. Counting from the valence-band top, it has (+1/0) at 0.25 eV (0.32 eV); (0/−1) at 0.61 eV (0.63 eV). VASP's values are in brackets. The gap, the step from the supercell's k-point to the true valence-band top and the permittivity weren't repeated. Our DFT code's orbitals weren't examined, so VASP's runs decide which states count."], "run_times": {"this_calculation": ["Our DFT code, HSE06 single point, 5 runs (48 atoms, 1 k-point): from 36 s (charged cell) to 7.1 min (spin-polarised, charged cell) on 16 vCPUs, summing to 15 min.", "pydefect, finite-size charge corrections, 3 runs: 2 s each on 4 vCPUs (AMD EPYC), summing to 6 s.", "Our DFT code, r²SCAN+rVV10 single point with band energies (12 atoms, 64 k-points, bands at 26 k-points): 50 s on 4 vCPUs (Intel Xeon).", "Together these used 4.1 vCPU-hours."]}}], "notes_on_the_results": {"notes": ["Charges from +3 to −1 were calculated, in a supercell of 48 atoms whose images lie 9.9 Å apart. There, at one mean-value k-point, away from Γ, VASP relaxed 19 defect structures with PBEsol, and then, with r²SCAN+rVV10, the best at each charge that the defect held. A relaxation stops, often at its first step in the second functional, once it is predicted to gain under 4 meV more in the first or 8 meV in the second, and that gain is counted. One that runs out of steps may have up to 50 meV left. The size correction (after Kumagai and Oba) uses a static permittivity of 9.7 to 12.4 by axis, from our DFT code's perturbation theory with r²SCAN. That functional gives this crystal a direct gap of only 0.46 eV, so the permittivity is a rough one, from a coarse k-mesh that avoids the points of high symmetry.", "As the Fermi level rises through the gap, the defect's charge goes from +1 to 0, then −1. (+1/0) lies 0.32 eV above the valence-band top and 0.73 eV below the conduction-band bottom. (0/−1) lies 0.63 eV above the valence-band top and 0.42 eV below the conduction-band bottom.", "Counting from the valence-band top, the study from r²SCAN+rVV10's energies, in the same gap, has (+1/0) at 0.15 eV; (0/−1) at 0.75 eV.", "At a charge of −1, it has 1 Sn at 1.97 Å and 3 Ag at 2.18 Å, where S had 1 Sn at 2.38 Å and 3 Ag at 2.52 Å. At a charge of 0, with one unpaired electron and 47% of the atoms' spin on one N, it has 1 Sn at 2.01 Å and 3 Ag at 2.17 Å, where S had 1 Sn at 2.38 Å and 3 Ag at 2.52 Å, and lies 0.3 Å off the site. At a charge of +1, with two unpaired electrons and 65% of the atoms' spin on one N and one S, it has 1 S at 1.61 Å, 1 Sn at 2.23 Å and 2 Ag at 2.38 Å, where S had 1 Sn at 2.38 Å and 3 Ag at 2.52 Å (of which 1 Ag is now 4.43 Å away), and lies 1.5 Å off the site, and one Sn atom has moved 1.6 Å off its site.", "At a charge of +1, HSE06 leaves a force of 1.2 eV/Å, net of any in the perfect cell, on an atom, so that state might gain up to some tenths of an eV by relaxing."], "on_the_method": {"known_error": "Only two deep acceptors' levels were checked, which were 0.06 and 0.13 eV deeper than measured."}}, "run_times": {"this_property": ["Our DFT code, r²SCAN single point, 2 runs (12 atoms): 15 s (36 k-points) and 34 s (128 k-points) on 4 vCPUs (AMD EPYC).", "Our DFT code, r²SCAN single point with band energies (12 atoms, 96 k-points, bands at 92 k-points): 16 s on 16 vCPUs (AMD EPYC).", "Our DFT code, r²SCAN single point with band energies (12 atoms, 96 k-points, bands at 4 k-points): 20 s on 4 vCPUs (AMD EPYC).", "Our DFT code, HSE06 single point with band energies (12 atoms, 64 k-points, bands at 1 k-point): 2.4 min on 16 vCPUs (Intel Xeon).", "Our DFT code, r²SCAN single point with band energies (12 atoms, 64 k-points, bands at 4 k-points): 34 s on 4 vCPUs (Intel Xeon).", "Our DFT code, r²SCAN DFPT permittivity and Born charges with their ground state (12 atoms, 36 k-points): 4.0 min on 16 vCPUs (Intel Xeon).", "Our DFT code, r²SCAN DFPT Γ-point phonons with their ground state (12 atoms, 36 k-points): 17 min on 16 vCPUs (Intel Xeon).", "pydefect, finite-size charge corrections, 31 runs: 2 to 5 s each on 4 vCPUs (AMD EPYC), summing to 84 s.", "Its runs, timed or not, include those on the perfect crystal, and the semilocal search for the defect's structures."]}}